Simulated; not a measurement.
{"formula": "Ni2GeO4", "space_group": "Fd-3m", "property": "infrared spectrum", "method": {"name": "PBEsol+U (U = 6.2 eV on Ni), from the harmonic vibrations at Γ and the Born charges", "program": "dft", "known_error": "In our tests of r²SCAN on 200 measured infrared and Raman lines of 41 crystals, half of the frequencies were within 1.6% and nine in ten within 7%, soft ones worst, but no intensity was compared with a measurement; none of those tests was in PBEsol+U."}, "notes": ["By symmetry, the optical modes are A1g + Eg + 3T2g, seen in Raman spectra alone; 4T1u, seen in infrared spectra alone; and 2A2u + 2Eu + T1g + 2T2u, seen in neither.", "The magnetic order has less symmetry than the atoms, and the modes are averaged over its domains, so any splitting that it causes is left out.", "The lines are at their harmonic, transverse frequencies. Stability away from Γ wasn't calculated. Only some are described one by one, mostly the strongest. Intensities are areas, averaged over directions and for a mole of the formula as it's written. A relative one has the largest as 100, and is null where symmetry forbids the line. Only the main shares of the kinetic energy are given. A line with no motion named may still stretch bonds.", "The remaining notes are on the crystal's structure and ground state.", "In our tests on oxides of divalent Mn or Ni, the gap in r²SCAN with a U was mostly too narrow, by up to 1.8 eV.", "r²SCAN+U can choose the wrong magnetic order, or give one to a crystal that really has none."], "caution": "The crystal's structure or ground state is in some doubt; see the notes after the results.", "structure": {"origin_choice": 2, "cell": {"a": 8.239}, "sites": [["Ni", "16c", 0, 0, 0], ["Ge", "8b", 0.375, 0.375, 0.375], ["O", "32e", 0.2503, 0.2503, 0.2503]], "relaxed_in": "r²SCAN+U (U = 2.4 eV on Ni)", "starting_structure": "a calculated one from the Materials Project"}, "values": {"infrared_active_lines": 4, "strongest_line_cm-1": 638, "its_intensity_km_per_mol": 2043, "total_intensity_km_per_mol": 4021, "highest_polar_longitudinal_frequency_cm-1": 741, "lines": [{"frequency_cm-1": 163, "symmetry": "T2u", "relative_intensity": null, "raman_active": false, "kinetic_energy": "Ni 90%"}, {"frequency_cm-1": 186, "symmetry": "T1u", "relative_intensity": 3, "raman_active": false, "kinetic_energy": "Ni 62%, Ge 24%"}, {"frequency_cm-1": 321, "symmetry": "T1u", "relative_intensity": 20, "raman_active": false, "kinetic_energy": "Ni 65%, Ge 24%"}, {"frequency_cm-1": 415, "symmetry": "T1u", "relative_intensity": 74, "raman_active": false, "kinetic_energy": "O 65%, Ni 26%", "motion": "bends GeO₄ groups"}, {"frequency_cm-1": 638, "symmetry": "T1u", "relative_intensity": 100, "raman_active": false, "kinetic_energy": "O 85%", "motion": "stretches Ge–O antisymmetrically"}, {"frequency_cm-1": 735, "symmetry": "A1g", "relative_intensity": null, "raman_active": true, "kinetic_energy": "O 100%", "motion": "stretches Ge–O symmetrically"}], "all_absorbing_lines_cm-1": [186, 321, 415, 638], "their_relative_intensities": [3, 20, 74, 100]}, "ground_state": {"method": "r²SCAN+U", "program": "dft", "energy_above_hull_meV_per_atom": 0, "magnetic_order": "antiferromagnetic"}, "notes_on_the_results": {"notes": ["Perturbation theory here doesn't take r²SCAN+U with spin, so the crystal was relaxed again in PBEsol+U, with a U of 6.2 eV on Ni. These results are for that crystal, and the structure that is given is the one from which it began. The new cell is 0.2% larger, and its gap on the k-mesh is 2.28 eV.", "The Born charges, as means over directions and each element's atoms, are 2.14 for Ni, 3.59 for Ge and −1.97 for O. A flat surface's strongest phonon polariton, at which the permittivity is −1, lies at 721 cm⁻¹.", "The remaining notes are on the crystal's structure and ground state.", "Learned potentials relaxed some other structures of this formula and put them higher, and DFT didn't calculate them, so one may still be lower."]}, "run_times": {"this_property": ["PBEsol+U single point, 2 runs (28 atoms, spin-polarised): 54 s (36 k-points) and 3.0 min (150 k-points) on 4 vCPUs (AMD EPYC).", "PBEsol+U relaxation (28 atoms, 36 k-points, spin-polarised, 4 steps): 49 s on 16 vCPUs (AMD EPYC).", "PBEsol+U single point with band energies, 2 runs (28 atoms, 150 k-points, spin-polarised): 53 s (bands at 6 k-points) and 1.9 min (bands at 64 k-points) on 16 vCPUs.", "PBEsol+U DFPT Γ-point phonons, permittivity and Born charges with their ground state (28 atoms, 64 k-points, 240-point k-mesh for the field's response in a reduced basis, spin-polarised): 35 min on 32 vCPUs (Intel Xeon).", "Together these used 20 vCPU-hours."]}}